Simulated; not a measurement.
{"formula": "Ti6InGa", "space_group": "P-6m2", "property": "electric field gradients and quadrupole couplings", "method": {"name": "r²SCAN", "program": "dft", "known_error": "In our tests on 74 crystals, none a known magnet or with a U, 83 quadrupole couplings lay typically 10% from the measured ones, but small ones can be far off, and in four salts with nearly degenerate d orbitals Fe's Mössbauer splittings were mostly 1.6 to 3 times too large."}, "notes": ["The gradients are for atoms at rest. Vzz is the tensor's principal value of largest size. A coupling is the size of eQVzz/h, for the isotope's tabulated quadrupole moment Q (Stone, IAEA, INDC(NDS)-0833, 2021). A site's number counts its element's sites in the structure's order.", "Spin–orbit coupling is left out, which can move the gradients at and beside In. In our tests it moved some heavy elements' by next to nothing, and Bi's in Bi₂Se₃ by over half.", "The gradients are those of the magnetic state, whose order, uneven filling of the orbitals or slight distortion can give a site a gradient or an asymmetry that the structure's symmetry forbids. Where it makes a site's atoms differ, the largest is given. An NQR line leaves out the hyperfine field of that order, which would split it."], "caution": "Some of these results are doubtful; see the notes after them.", "structure": {"cell": {"a": 5.799, "c": 4.728}, "sites": [["Ti", "3j", 0.4967, 0.5033, 0], ["Ti", "3k", 0.8326, 0.1674, 0.5], ["In", "1a", 0, 0, 0], ["Ga", "1d", "1/3", "2/3", 0.5]], "relaxed_in": "r²SCAN", "starting_structure": "a calculated one from the Open Quantum Materials Database"}, "values": {"sites": {"Ti1": {"Vzz_1e21_V_per_m2": -2.09, "asymmetry": 0.07, "isotope": "49Ti", "quadrupole_coupling_size_MHz": 12.5, "highest_NQR_line_MHz": 2.68}, "Ti2": {"Vzz_1e21_V_per_m2": -2.07, "asymmetry": 0.22, "isotope": "49Ti", "quadrupole_coupling_size_MHz": 12.3, "highest_NQR_line_MHz": 2.63}, "In": {"Vzz_1e21_V_per_m2": 2.28, "asymmetry": 0.0, "isotope": "115In", "quadrupole_coupling_size_MHz": 42.6, "highest_NQR_line_MHz": 7.1}, "Ga": {"Vzz_1e21_V_per_m2": 0.48, "asymmetry": 0.0, "Vzz_axis": "along c", "isotope": "69Ga", "quadrupole_coupling_size_MHz": 1.99, "highest_NQR_line_MHz": 0.997}}}, "ground_state": {"method": "r²SCAN", "program": "dft", "energy_above_hull_meV_per_atom": 24, "magnetic_order": "ferrimagnetic"}, "notes_on_the_results": {"notes": ["By Löwdin's projections, Ga's p orbital along the axis of Vzz holds 0.97 electrons, and the two across it 0.96 each on average. These counts move charge from anions to cations, so they compare only between sites with like neighbours, and to about 0.03 electron. In our tests an imbalance of under 0.2 electron followed the gradient poorly.", "At Ti1, Ti2 and In, a coarser mesh of k-points may change the gradient by up to a quarter, or by 0.04 × 10²¹ V/m² where it is small.", "The remaining notes are on the crystal's structure and ground state.", "Its opposed Ti moments are equal, as in an antiferromagnet, and it counts as ferrimagnetic only because no symmetry relates their sites. Only some starts reach its moments, and DFT often gives such a metal moments that the real one lacks, so this one's may not be real."]}, "run_times": {"this_property": ["r²SCAN single point with electric field gradients, 2 runs (8 atoms, spin-polarised): 42 s (1,694 k-points) and 69 s (3,332 k-points) on 16 vCPUs (AMD EPYC).", "r²SCAN single point (8 atoms, 891 k-points, spin-polarised): 99 s on 4 vCPUs (Intel Xeon).", "Together these used 36 vCPU-minutes."]}}